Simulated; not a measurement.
{"step": "SiH3N(CH3)2* → SiH2N(CH3)2* + H*", "covered_by": "CH3*, 6 in the cell, or 3.8 a nm²", "face": "PtSi(011)", "about": "Part of a network of reactions for the thermal atomic layer deposition of PtSi on itself. The slab was cut from the crystal at rev-vdW-DF2's lattice (a = 5.657, b = 3.626, c = 5.967 Å), and is 8.2 Å thick, with its lowest 50% of atoms held and Si outermost. In rev-vdW-DF2 it had the lowest surface energy of 37 endings of 9 low-index faces that aren't polar, each in its smallest cell, at chemical potentials midway between those of the film's equilibria with its two neighbouring solids. In rev-vdW-DF2's tests of this slab with Cl, CO and an adatom, a finer k-mesh than the energies' moved an energy of adsorption by up to 0.02 eV (1.4%), and more held layers by 0.11 eV (9.7%), where the percentages are of those energies' mean size.", "method": "Plane-wave PAW DFT in our DFT code. rev-vdW-DF2 made the structures and vibrations, from starts that learned potentials proposed, and r²SCAN+rVV10, optB88-vdW and RPBE are single points on those structures. optB88-vdW is close kin to rev-vdW-DF2, so their agreement shows little. RPBE has no dispersion, so it binds large fragments too weakly, to the slab and to each other. A star marks what is adsorbed. Energies are electronic, with no zero-point energy unless they say so. PET-MAD ran with D3 dispersion. The slab is Pt48Si48, with its lowest 48 atoms held, in a cell of 1.58 nm² by 25 Å, with a dipole correction. Its k-mesh is 2×2 shifted for structures and 2×2 shifted for energies, which are extrapolated from a Gaussian smearing of 0.2 eV. Each energy had a search for lower electronic states. rev-vdW-DF2's also tested for a magnet, and the other methods have spin only where it found one. In a bond or a structure the slab's atoms are marked (s) and the layer's (l), and z is from the slab's highest atom under the layer alone. Atoms count as bonded within 1.22 times the sum of their covalent radii plus 0.1 Å, and hollows of different stacking aren't told apart. Wavenumbers are with the slab held still, so by the reduced mass the stretch of a bond to one of its atoms is too low, by up to about half where that atom is much the lighter. The layer is held still too, so the stretch of a heavy atom's bond to one of its light atoms can be several times too low. The layer's copies are spectators, and whatever the equation names is added to them. Every structure has that same count, which stay whole on the slab but are arranged anew, and its energy is taken against the layer alone, as its own search arranged it, which needn't be the lowest way. What is added can squeeze the spectators into the rest of a small cell, which can cost more than on a wide face at this coverage. Only a metal atom that is added, bare or in a complex, may bond to spectators, and not if one of its ligands is their like. Any other bond to one counts as another species, and so as another step. Whether such a layer would form, or last at a process's temperature, isn't tested here. Each reactant and product is at its lowest found, in a cell of its own with the whole layer. But SiH3N(CH3)2* was sought by landing the free molecule, so a lower form may lie behind a barrier. A path may pass through such a form, and the values still count from the given one.", "the_layer_alone_in_rev-vdW-DF2": {"copies_by_their_bonds": {"C to 1 Si": 6}}, "search": "The learned potential PET-MAD began 18 scans and 40 guesses with the bonds half made, tried tops in 80 further arrangements of the spectators, and refined the lowest. DFT tried 3 of its lowest paths, and a lower one may exist. Moves between sites, of the spectators too, are taken to be faster than the step.", "known_errors": ["Against 15 barriers of small molecules on Ru, Rh, Ir and NiAl, derived from measurements (three are those of functionals that match molecular beams, one of them RPBE), the mean absolute error was 0.41 eV (46% of the mean size) in rev-vdW-DF2, 0.50 (55%) in r²SCAN+rVV10, 0.35 (39%) in optB88-vdW and 0.16 (18%) in RPBE. On average rev-vdW-DF2 put the 7 from the gas 0.56 eV (77%) too low, the 5 splittings on the surface 0.29 eV (31%) too low and the 3 recombinations 0.28 eV (22%) too high. In rev-vdW-DF2, 29 differences between them of over 0.2 eV (0.87 on average) were 58% off, and 86% had the right sign. So rev-vdW-DF2 missed our pass mark (0.2 eV and 25%, with differences under 50% off and 85% right in sign). RPBE met it. Trends between faces are barely tested. No measured case had a halogen, a precursor or a large ligand, or was on Mo or a silicide.", "That check is of clean faces. Among spectators only two values were checked, water's binding among O on Ru and CO's barrier to burning among O on Rh (with 0.44 of a layer, against the measured 0.5), and the mean absolute error was 0.18 eV (20% of the mean size) in rev-vdW-DF2, 0.33 (37%) in r²SCAN+rVV10, 0.18 (21%) in optB88-vdW and 0.27 (30%) in RPBE. These are too few for a pass.", "A lower arrangement may exist. A fragment that is no step's reactant has seldom had such a start.", "Of 161 random states and tops on covered faces, a search twice as long from another seed found one lower by over 0.1 eV for 29 (18%), by 1.12 eV at most, and only a higher one for 25. It found one for 1 of the 2 that had none.", "In 14 random cases with no spin in the narrower cells, VASP's r²SCAN+rVV10 gave the saddles' heights over their two ends within 0.008 eV of this program's on average (1.0% of their mean size), and 0.04 eV at worst."], "outcome": "The top is a saddle that was converged on DFT's forces, with a negative curvature along its mode. DFT relaxations from its two sides gave the structures before and after it. Those could stop at 0.05 eV/Å, so either may be a shelf and no true minimum.", "top_above_the_reactants_eV": {"covered": {"rev-vdW-DF2": 0.4, "r²SCAN+rVV10": 0.39, "optB88-vdW": 0.48, "RPBE": 0.49, "range": "0.10 eV, 23% of their mean size (0.09 eV without RPBE)"}, "clean": {"rev-vdW-DF2": 0.34, "r²SCAN+rVV10": 0.34, "optB88-vdW": 0.42, "RPBE": 0.47}}, "top_above_the_free_molecule_eV": {"covered": {"rev-vdW-DF2": -0.64, "r²SCAN+rVV10": -0.84, "optB88-vdW": -0.62, "RPBE": 0.82, "range": "1.66 eV, 227% of their mean size (0.22 eV without RPBE)", "signs": "differ, but only by RPBE's"}, "clean": {"rev-vdW-DF2": -1.05, "r²SCAN+rVV10": -1.29, "optB88-vdW": -1.0, "RPBE": 0.17}}, "rise_of_the_top_from_the_clean_face_eV": {"rev-vdW-DF2": 0.41, "r²SCAN+rVV10": 0.44, "optB88-vdW": 0.38, "RPBE": 0.65, "range": "0.27 eV, 57% of their mean size (0.06 eV without RPBE)", "signs": "agree"}, "rates": {"about": "By transition-state theory, at kT/h over the highest in free energy of the top and the two sides, with no tunnelling, diffusion or count of equivalent paths. Where two fragments meet, a constant is per site, and is to be multiplied by both coverages. The adsorbate's atoms vibrate harmonically on a rigid slab, with imaginary modes and those under 50 cm⁻¹ raised to that, which understates the entropy of what is loosely bound. They leave out the layer's own vibrations and the entropy of its arrangements. The products apart have no energy here, so no rise to them is counted.", "°C": [200, 300, 400], "forward": {"rev-vdW-DF2_zero_point_change_to_the_top_eV": -0.03, "rev-vdW-DF2_prefactor_over_the_top_at_300_°C_per_s": "1.9e+12", "log10_rate_constant_per_s": {"rev-vdW-DF2": [8.3, 9.0, 9.5], "r²SCAN+rVV10": [8.4, 9.1, 9.5], "optB88-vdW": [7.5, 8.3, 8.9], "RPBE": [7.4, 8.2, 8.8], "range": [1.0, 0.9, 0.7], "range_without_RPBE": [0.9, 0.8, 0.6]}}, "from_the_gas": {"about": "Of an ideal gas that is trapped at every collision, and then either leaves or takes this step, on 15 sites a nm². It assumes a free way to where the path begins, which may be a ready hole in the layer, so the real chance may be orders of magnitude lower.", "collisions_per_site_and_s_at_10_Pa": [9300.0, 8500.0, 7800.0], "log10_chance_per_collision_if_the_way_in_is_free": {"rev-vdW-DF2": [-0.3, -1.0, -1.6], "r²SCAN+rVV10": [0.0, -0.1, -0.4], "optB88-vdW": [-0.4, -1.1, -1.8], "RPBE": [-15.5, -13.8, -12.5], "range": [15.5, 13.7, 12.1], "range_without_RPBE": [0.4, 1.0, 1.4]}}}, "in_rev-vdW-DF2": {"apart": {"SiH3N(CH3)2*": "N to 1 Si", "H*": "H to 1 Si"}, "along_the_path": {"before": {"eV_against_the_top_on_the_structures_mesh": -0.35, "parting_Si10–H13_Å": 1.48, "bonded": "N to 1 Si"}, "top": {"eV_against_the_top_on_the_structures_mesh": 0.0, "parting_Si10–H13_Å": 1.59, "bonded": "N to 1 Si; Si to 1 Pt; H to 1 Pt"}, "after": {"eV_against_the_top_on_the_structures_mesh": -0.4, "parting_Si10–H13_Å": 2.76, "bonded": "N to 1 Si; Si to 1 Pt and 1 Si; H to 2 Pt"}}, "at_the_top": {"bonds_to_the_slab_Å": {"N5–Si(s)": [1.96], "Si10–Pt(s)": [2.68], "H13–Pt(s)": [1.82]}, "own_bonds_Å": {"C1–N5": 1.5, "N5–C6": 1.5, "N5–Si10": 1.86, "Si10–H11": 1.48, "Si10–H12": 1.5, "Si10–H13": 1.59}, "bader_charge_e": 0.01, "bader_charges_e": {"C1": 0.26, "N5": -1.53, "C6": 0.26, "Si10": 2.58}, "work_function_eV": {"the_layer_alone": 4.23, "with_it": 3.55}, "wavenumbers_cm-1": "92i 81 86 131 202 229 233 267 285 338 367 449 570 581 744 794 856 872 993 1076 1096 1152 1195 1206 1387 1411 1418 1426 1438 1448 1493 2106 2218 2930 2933 3012 3019 3020 3067", "to_the_nearest_spectators_Å": ["H7–C(l) 2.52", "H8–H(l) 2.55", "H11–H(l) 2.62"], "structure_Å": "C1 0.00 0.00 2.54; H2 0.12 -0.25 3.60; H3 -0.20 1.07 2.42; H4 -0.85 -0.56 2.11; N5 1.25 -0.34 1.80; C6 2.42 0.33 2.44; H7 2.22 1.41 2.50; H8 3.32 0.17 1.83; H9 2.57 -0.08 3.45; Si10 1.58 -2.18 1.79; H11 3.06 -2.26 1.87; H12 0.91 -2.59 3.07; H13 0.99 -3.26 0.79; Si(s) 1.01 0.04 -0.11; Pt(s) 0.77 -2.34 -0.76; C(l) 1.73 3.77 1.79; H(l) 5.67 1.17 1.92; H(l) 5.60 -2.57 2.43"}}, "notes": ["In RPBE the reactant lies above the free molecule at this structure, so barriers and rates from that state mean little there."], "doubts": ["The barrier to getting through the layer from the gas has no estimate here, and may be what limits this step."], "run_times": ["a search for a fragment's layers with the learned potential PET-MAD (176 atoms): 6,573 s on 16 vCPUs (AMD EPYC).", "anneals by molecular dynamics, and relaxations with a learned potential, and not DFT (120 atoms): 118 s on one shared H100.", "relaxations with a learned potential, and not DFT (120 atoms): 1 s on one shared H100.", "rev-vdW-DF2 relaxation of a slab in our DFT code, 5 runs (120 atoms): 216 to 951 s each on 16 vCPUs (AMD EPYC, Intel Xeon).", "rev-vdW-DF2 single point on a slab in our DFT code, with a search for lower electronic states, 3 runs (120 to 133 atoms): 105 to 506 s each on 16 vCPUs (AMD EPYC, Intel Xeon).", "a search for a fragment's poses with the learned potential PET-MAD (109 atoms): 1,189 s on 16 vCPUs (Intel Xeon).", "a search for a step's saddles with the learned potential PET-MAD, 2 runs (109 to 133 atoms): 1,294 to 2,007 s each on 16 vCPUs (AMD EPYC, Intel Xeon).", "a search for a fragment's poses among spectators with the learned potential PET-MAD (133 atoms): 435 s on 16 vCPUs (AMD EPYC).", "rev-vdW-DF2 search for a saddle and its ends in our DFT code, with the learned potential PET-MAD choosing the steps (133 atoms): 3,502 s on 16 vCPUs (Intel Xeon).", "r²SCAN+rVV10 single point on a slab in our DFT code, with a search for lower electronic states, 2 runs (120 to 133 atoms): 239 to 281 s each on 16 vCPUs (AMD EPYC, Intel Xeon).", "optB88-vdW single point on a slab in our DFT code, with a search for lower electronic states, 2 runs (120 to 133 atoms): 70 to 201 s each on 16 vCPUs (AMD EPYC, Intel Xeon).", "RPBE single point on a slab in our DFT code, with a search for lower electronic states, 2 runs (120 to 133 atoms): 45 to 49 s each on 16 vCPUs (AMD EPYC, Intel Xeon).", "rev-vdW-DF2 force constants of an adsorbate by finite differences in our DFT code, 3 runs (133 atoms): 968 to 2,037 s each on 16 vCPUs (Intel Xeon)."]}